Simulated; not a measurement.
{"material": "amorphous Zr₆₆Si₁₅Al₁₀Ti₉ oxide", "nominal_atomic_percent": {"Al": 3.39, "O": 66.1, "Si": 5.08, "Ti": 3.05, "Zr": 22.37}, "how_its_cells_were_made": "The learned potential PET-MAD-S 1.6 cooled 6 melts of about 101 atoms (starting temperature 3300 to 4100 K) at 73 to 90 K/ps, with its pressure corrected to DFT's, to 45% of their starting temperature, and then to 300 K in a few ps. VASP, in r²SCAN+rVV10 without spin, then relaxed each glass's atoms and volume at 0 K. Springs kept the hot anions from pairing. So fast a quench leaves more disorder than a real glass has, and the composition may really crystallise or unmix.", "cell": "Number 2 of 6. One cell's values scatter about the glass's.", "atoms_in_the_cell": {"Al": 4, "O": 68, "Si": 5, "Ti": 3, "Zr": 23}, "structure": {"method": "A learned potential's quench, last relaxed in r²SCAN+rVV10 by our DFT code.", "cubic_cell_side_angstrom": 10.958, "positions_angstrom": {"Al": [[2.83, 6.18, 0.35], [5.7, 5.74, 5.38], [4.49, 7.13, 7.82], [8.97, 1.01, 9.74]], "O": [[7.5, 5.8, 5.23], [7.45, 10.95, 9.65], [8.81, 9.38, 5.03], [4.19, 8.78, 8.56], [2.31, 2.57, 1.84], [6.18, 8.64, 10.68], [1.15, 10.67, 4.86], [1.92, 6.95, 10.0], [5.43, 2.48, 2.85], [3.18, 1.18, 6.17], [2.65, 9.22, 0.0], [0.39, 8.22, 7.57], [9.02, 9.14, 2.46], [3.15, 3.73, 8.03], [4.95, 10.81, 9.79], [4.58, 8.61, 2.5], [9.77, 6.39, 5.91], [5.52, 4.33, 6.37], [5.46, 2.47, 0.24], [10.63, 3.41, 2.74], [2.45, 7.68, 4.54], [9.39, 6.31, 2.8], [4.81, 6.04, 3.9], [0.37, 9.32, 10.13], [0.95, 2.32, 7.59], [6.47, 10.89, 4.39], [6.33, 7.23, 8.4], [5.99, 4.76, 1.39], [4.27, 5.87, 9.08], [0.82, 9.18, 1.98], [7.38, 1.78, 6.6], [9.49, 4.3, 0.57], [7.36, 7.01, 1.12], [6.27, 10.59, 1.42], [3.07, 3.91, 4.5], [10.54, 6.97, 0.67], [6.7, 7.82, 3.73], [7.88, 2.4, 9.36], [1.23, 0.45, 0.54], [6.15, 4.33, 9.4], [10.31, 2.28, 10.19], [5.88, 10.37, 7.14], [5.03, 7.22, 6.14], [1.35, 5.02, 6.6], [2.62, 7.04, 7.44], [8.28, 5.85, 10.02], [7.71, 2.61, 1.66], [2.79, 1.93, 10.22], [3.69, 10.59, 4.01], [10.1, 0.22, 8.63], [9.09, 0.37, 0.48], [10.12, 1.02, 2.86], [8.59, 8.66, 10.0], [2.7, 4.58, 10.59], [4.46, 6.89, 0.56], [10.82, 8.12, 4.27], [8.42, 4.53, 7.47], [2.01, 5.91, 1.88], [5.19, 1.96, 8.47], [9.24, 3.77, 5.13], [8.22, 9.44, 7.47], [9.52, 0.81, 5.22], [0.05, 4.91, 9.02], [0.78, 5.68, 4.07], [0.93, 2.64, 4.79], [2.16, 10.68, 8.52], [3.31, 9.64, 6.24], [3.76, 0.36, 1.33]], "Si": [[2.68, 10.83, 5.26], [2.6, 1.39, 0.81], [1.18, 9.75, 0.53], [8.81, 5.08, 5.96], [6.19, 3.17, 1.61]], "Ti": [[6.13, 1.26, 9.93], [10.18, 2.38, 4.37], [9.05, 6.09, 0.92]], "Zr": [[1.67, 4.06, 3.13], [8.59, 7.53, 4.26], [9.87, 9.16, 8.59], [6.59, 9.22, 8.73], [5.27, 0.51, 2.99], [2.32, 3.22, 6.19], [9.31, 4.19, 9.47], [4.21, 3.68, 9.69], [6.26, 6.26, 10.16], [9.66, 2.3, 1.33], [10.33, 10.21, 3.92], [0.96, 1.3, 9.12], [0.43, 7.12, 2.55], [1.94, 5.37, 8.6], [4.56, 9.41, 0.61], [7.69, 10.89, 5.95], [0.96, 6.86, 5.75], [2.07, 8.59, 8.81], [8.02, 9.58, 0.83], [6.68, 3.3, 7.54], [4.09, 0.0, 7.8], [4.2, 8.37, 4.58], [5.68, 6.73, 2.31]]}}, "density": {"method": "The volume that VASP's r²SCAN+rVV10 gave after the learned potential's quench.", "known_error": "It was 4% from the measured density (root mean square) in 45 oxide glasses and dense films.", "g_per_cm3": 4.52}, "thermal_conductivity": {"method": "Calculated by the harmonic theory of Allen and Feldman, in r²SCAN+rVV10 without spin, by our plane-wave PAW DFT code. That relaxed the cell's atoms again at its volume, to 0.003 eV/Å, and found its force constants by perturbation theory, at 500 eV and Γ. They were interpolated to 4×4×4 wavevectors, with the long-ranged forces of the Born charges. A mode's diffusivity sums its couplings to the others by the heat flux, and we gave that sum's delta function a Gaussian's standard deviation of 1.2 meV, which is four spacings of the lower half of the modes. The modes have Bose–Einstein statistics, and the structure is frozen at every temperature. Anharmonicity, the long free paths of sound waves, any electrons' heat and a film's interfaces are left out.", "known_error": "It usually reads low, and it failed its check on films. For about 55 bulk oxide glasses at room temperature, it gave a median 0.8 of the measured value, and 0.65 to 1.1 for eight in ten. About a quarter of those were measured as diffusivities, which we multiplied by our own heat capacities. For 19 oxide and nitride films the median was 0.8 too, but that range was 0.5 to 1.6, and it predicted the changes between one laboratory's films no better than assuming none. In–Zn and In–Ga–Zn oxides read 0.45 to 0.75, and no oxide of Hf or Zr could be checked. Other temperatures are nearly unchecked, and the cold values can be much lower still, as Si₃N₄'s was at 100 K.", "cautions": ["Some of these results are doubtful; see the notes after them."], "at_300_k_w_per_m_k": 0.908, "along_x_y_and_z_at_300_k_w_per_m_k": [0.9, 0.931, 0.895], "by_temperature_w_per_m_k": {"100 K": 0.449, "150 K": 0.627, "200 K": 0.754, "250 K": 0.844, "300 K": 0.908, "400 K": 0.991, "500 K": 1.04, "600 K": 1.07}, "notes_on_the_results": {"cautions": ["In this cell, some interpolated modes away from Γ are imaginary, and are left out."]}}, "dielectric_response": {"method": "Perturbation theory in r²SCAN+rVV10 by our DFT code, on a shifted 2×2×2 mesh, with the ions' part from the harmonic modes at Γ. One soft mode can dominate that part in a cell.", "known_error": "These weren't themselves checked against measurements. In 356 oxide cells both constants were a median 2% above those of a method in VASP, whose static constant erred by about 25% against measured oxides. That one was 1.6 to 1.8 times too high for five of nine films with much La or Zr, and only 0.4 to 0.6 of the four highest measured constants, those of Nb₂O₅, SrTa₂O₆, LaLuO₃ and a bismuth borate.", "electronic_dielectric_constant": 4.02, "static_dielectric_constant": 16.2, "mean_born_charges_e": {"Al": 2.92, "O": -2.33, "Si": 3.64, "Ti": 4.28, "Zr": 5.02}}, "run_times": ["r²SCAN+rVV10 relaxation, perturbation theory with a field and Allen–Feldman sums in our DFT code (103 atoms): 596 s on 16 vCPUs (AMD EPYC)."]}